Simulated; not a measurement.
{"property": "adsorption energy", "adsorbate": "CF2", "adsorbate_name": "difluorocarbene", "adsorbate_formula": "CF2", "surface": "bare rutile TiO₂(110)", "series": ["Adsorption of CF2 on the bare (110) faces of rutile oxides, changing the metal", "Adsorption of CF2 on bare TiO₂ and SrTiO₃, changing the form and face", "Adsorption of CF2 on rutile TiO₂(110), changing how the surface is ended"], "definition": "The energy of the slab with one adsorbate, less those of the relaxed clean slab and the free adsorbate, so that a negative one means binding. It has no zero-point, thermal or spin–orbit term.", "method": "Plane-wave PAW DFT, with a dipole correction and Gaussian smearing of 0.01 eV, extrapolated to none. r²SCAN+rVV10 relaxed the slabs at a cutoff of 570 eV with a shifted 2×2 mesh. rev-vdW-DF2, RPBE-D3, HSE06-D3 and ωB97M-V are self-consistent single points on those structures, at 510 eV (570 for ωB97M-V). D3 is the dftd3 library's, with zero damping for RPBE and Becke–Johnson damping for HSE06. The free adsorbate is in a box, at Γ. The DFT code's cutoffs are the middle of a smooth edge, and its single points have its search for lower electronic states. The slab's runs have no spin, and that with the adsorbate was tested for a magnetic state.", "slab": "The slab was cut from the bulk crystal, with 3 trilayers, of which the lowest is held. Its back has split water, which stands in for the crystal below. Its cell has 78 O, 12 H and 36 Ti, and one adsorbate on one side, which is 0.87 per nm².", "search": "The learned potential PET-MAD with D3 proposed poses from 80 starts and 24 further moves. DFT took a few steps in 8 trials, and went on to relax 4. The search was for the whole molecule, and didn't look for its reactions, whose products may lie much lower. Starts were put in contact, so a barrier may lie between the gas and a structure here.", "known_errors": "Against 25 measured energies of small molecules on bare MgO, TiO₂ and ZnO, r²SCAN+rVV10 passed our check. It missed them by 0.12 eV on average (20% of their mean), always binding too strongly, and changes between like cases by 0.08 eV (23%). The other methods' errors in the energies were 9% in rev-vdW-DF2, 17% in RPBE-D3, 24% in HSE06-D3 and 19% in ωB97M-V. None of those adsorbates had F, so this case counts as unchecked. In 76 adsorptions of molecules on silicon and, less often, its oxide and nitride, mostly weak ones, the mean differences from our values corrected to CCSD(T) were 8% (0.05 eV) for r²SCAN+rVV10, 10% for rev-vdW-DF2, 12% for ωB97M-V, 15% for RPBE-D3 and 17% for HSE06-D3. In 70 random cases, two searches that were at least as thorough as this one differed by over 0.05 eV in five (by up to 1.2 eV, or about 50%), and in a sixth only one of them found a minimum with the molecule whole. So a lower structure is missed in a few per cent or more. In 25 cases, 1.3 to 2 times the area moved the energy by 0.02 eV on average (1%), and 0.19 at most. In 27 cases on nine crystalline faces, a slab half as thick again moved it by 0.01 eV on average (1%) and 0.08 at most, but on rutile TiO₂(110) the thickness moved it by up to 0.3 eV (12%).", "notes": ["Binding on this face swings with the number of layers. On the bare slab, split water is bound about 0.1 eV (8%) more strongly than the mean for six and seven layers, and NH₃ within 2% of it. The slab's highest filled level lies in its lower half, about 0.3 eV inside the upper half's gap."], "adsorption_energy_eV": {"r²SCAN+rVV10": -1.66, "rev-vdW-DF2": -1.44, "RPBE-D3": -1.09, "HSE06-D3": -1.63, "ωB97M-V": -1.43}, "agreement": "The 5 functionals agree on the sign. They span 0.57 eV, or 34% of r²SCAN+rVV10's value.", "in_r²SCAN+rVV10": {"geometry": {"about": "A bond here is a distance within 0.4 Å of the sum of two covalent radii, or 0.3 Å with H.", "binding": "Its C is bonded to 1 O and 1 Ti of the surface.", "bonds_to_the_surface": {"adsorbate C (which had bonds to 2 F) to surface Ti (which had bonds to 5 O)": {"ang": [2.21], "bond_index_ICOBI": [0.65]}, "adsorbate C (which had bonds to 2 F) to surface O (which had bonds to 2 Ti)": {"ang": [1.4], "bond_index_ICOBI": [0.97]}}, "height_of_its_lowest_C_over_the_outermost_O_ang": 0.54, "its_most_changed_bonds_free_and_adsorbed_ang": {"C–F": [[1.305, 1.364], [1.305, 1.363]]}, "angles_free_and_adsorbed_deg": {"at its bonded C": [[104.5], [105.5]]}, "largest_move_in_the_slab_but_for_H_ang": {"O": 0.43}, "shortest_distance_to_its_periodic_images_ang": 9.31}, "parts_of_the_energy_eV": {"straining_the_slab": 1.97, "straining_the_adsorbate": 0.15, "joining_the_two_in_those_shapes": -3.78}, "rVV10's_term_within_the_whole_eV": -0.24, "bader_charges_e": {"net_on_the_adsorbate's_atoms": 0.11, "at_its_closest_bonds_before_and_after": {"surface Ti (which had bonds to 5 O)": [2.33, 2.25], "adsorbate C (which had bonds to 2 F)": [1.37, 1.46], "surface O (which had bonds to 2 Ti)": [-1.04, -1.2]}}, "dipole_of_the_free_adsorbate_debye": 0.68, "shift_of_the_vacuum_level_on_adsorption_eV": 0.36, "vibrations": {"about": "Harmonic and unscaled. The slab is fixed but for atoms bonded to the adsorbate (unless 6.5 or more times as heavy as their partner), so some modes are partly the slab's. The zero-point change is with all of it fixed. The adsorbed list has only modes with over 12% of their kinetic energy on the adsorbate. Modes against the surface are rough, and those under 100 cm⁻¹ aren't listed.", "free_per_cm": [1214, 1086, 669], "adsorbed_per_cm": [1054, 1046, 913, 739, 591, 543, 292, 280, 215, 185, 131, 105], "change_of_zero_point_energy_on_adsorption_eV": 0.11}, "other_relaxed_structures": [{"binding": "Its C is bonded to 2 O and 1 Ti of the surface; 1 of its F is bonded to 1 Ti of the surface.", "closest_bonds": ["adsorbate C (which had bonds to 2 F) to surface O (which had bonds to 2 Ti), 1.30 Å", "adsorbate C (which had bonds to 2 F) to surface O (which had bonds to 3 Ti), 1.40 Å"], "moment_muB": 2.0, "energy_from_the_same_zero_eV": -1.51}, {"binding": "It has become CF2O (with O from the slab, with no bond to the surface). Within the slab 2 Ti–O bonds opened.", "moment_muB": 2.0, "energy_from_the_same_zero_eV": -1.33}], "structure": {"about": "In Å, from the slab's nearest atom, with z along the outward normal.", "cell_ang": [[10.972, 0.0, 0.0], [3.312, 10.46, 0.0], [0.0, 0.0, 27.0]], "adsorbate": ["C 0.76 -1.04 0.53", "F -0.03 -1.80 1.34", "F 1.72 -0.51 1.34"], "nearest_atoms_of_the_slab": ["O 0.00 0.00 0.00", "Ti 1.58 -2.15 -1.20", "O -0.40 -2.17 -1.38", "O 2.19 -0.28 -1.38", "Ti -1.57 -0.57 -1.22", "Ti 1.02 1.33 -1.22", "O -2.63 -1.39 -0.04", "O 2.12 2.09 -0.04", "O 1.15 -4.07 -1.03", "O 3.53 -2.33 -1.03", "O -0.32 0.43 -2.57", "Ti -0.72 -4.02 -1.46", "Ti 4.05 -0.52 -1.46"]}}, "orbital_levels_from_the_vacuum_eV": {"about": "A thin slab's edges differ from a thick crystal's, and may be those of either face. An empty level within 1.2 eV of the vacuum is left out.", "r²SCAN+rVV10": {"clean_slab_over_the_whole_zone": {"highest_filled": -7.53, "lowest_empty": -5.3}, "free_adsorbate": {"highest_filled": -7.59, "lowest_empty": -3.33}, "clean_slab_on_the_mesh": {"highest_filled": -7.59, "lowest_empty": -5.22}, "with_the_adsorbate_on_the_mesh": {"highest_filled": -7.07, "lowest_empty": -5.53, "shares_of_those_on_the_adsorbate": [0.5, 0.0]}}, "HSE06": {"clean_slab_over_the_whole_zone": {"highest_filled": -8.26, "lowest_empty": -4.88}, "free_adsorbate": {"highest_filled": -8.5, "lowest_empty": -2.8}, "clean_slab_on_the_mesh": {"highest_filled": -8.33, "lowest_empty": -4.82}, "with_the_adsorbate_on_the_mesh": {"highest_filled": -7.75, "lowest_empty": -5.16, "shares_of_those_on_the_adsorbate": [0.5, 0.0]}}}, "runs_below": "They are those on the slab with its adsorbate, and any that ran out of memory. The references' had like inputs, and are left out with their warnings. The first steps were stopped after six on purpose, which the DFT code can call a failure.", "run_times": ["search for poses with the learned potential PET-MAD-S 1.6.0 and D3 (129 atoms): 1,632 s on 16 vCPUs (AMD EPYC).", "r²SCAN+rVV10 first steps from several poses in the DFT code, 2 runs (129 atoms): 843 to 970 s each on 8 vCPUs (AMD EPYC).", "r²SCAN+rVV10 relaxation, 6 runs (129 atoms): 146 to 2,530 s each on 8 vCPUs (AMD EPYC).", "r²SCAN+rVV10 forces at displaced structures, for vibrations, in the DFT code (129 atoms): 2,418 s on 8 vCPUs (AMD EPYC).", "r²SCAN+rVV10 single point, 5 runs (129 atoms): 461 to 1,842 s each on 16 vCPUs (AMD EPYC, Intel Xeon).", "rev-vdW-DF2 and RPBE single points (129 atoms): 143 s on 8 vCPUs (AMD EPYC).", "HSE06 single point (129 atoms): 27 s on one H200.", "ωB97M-V single point (129 atoms): 59 s on one H200."]}